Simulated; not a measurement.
{"formula": "Ca3MgI2Br6", "space_group": "C2/m", "property": "electric field gradients and quadrupole couplings", "method": {"name": "r²SCAN+rVV10", "program": "dft", "known_error": "In our tests on 74 crystals, 83 quadrupole couplings of various elements lay typically 10% from the measured ones, and within 25% four times in five, though small ones can be far off."}, "notes": ["The gradients are for atoms at rest. Vzz is the tensor's principal value of largest size. A coupling is the size of eQVzz/h, for the isotope's tabulated quadrupole moment Q (Stone, IAEA, INDC(NDS)-0833, 2021). A site's number counts its element's sites in the structure's order.", "Spin–orbit coupling is left out, which can move the gradients at and beside I. In our tests it moved some heavy elements' by next to nothing, and Bi's in Bi₂Se₃ by over half.", "The remaining notes are on the crystal's structure and ground state.", "The gap of a halide in r²SCAN+rVV10 is typically 25 to 35% too narrow, by our tests.", "With spin–orbit coupling a gap in r²SCAN+rVV10 is usually too narrow, so it needn't be nearer the real one than the gap without."], "caution": "Some of these results are doubtful; see the notes after them.", "structure": {"cell": {"a": 14.452, "b": 8.227, "c": 6.636, "beta": 93.78}, "sites": [["Ca", "2a", 0, 0, 0], ["Ca", "4f", 0.25, 0.25, 0.5], ["Mg", "2d", 0, 0.5, 0.5], ["I", "4i", 0.1843, 0, 0.8006], ["Br", "4i", 0.3409, 0, 0.2809], ["Br", "8j", 0.0724, 0.2605, 0.2674]], "relaxed_in": "r²SCAN+rVV10", "starting_structure": "a calculated one from the Alexandria database"}, "values": {"sites": {"Ca1": {"Vzz_1e21_V_per_m2": 0.57, "asymmetry": 0.65, "isotope": "43Ca", "quadrupole_coupling_size_MHz": 0.562, "highest_NQR_line_MHz": 0.115}, "Ca2": {"Vzz_1e21_V_per_m2": 1.0, "asymmetry": 0.88, "isotope": "43Ca", "quadrupole_coupling_size_MHz": 0.991, "highest_NQR_line_MHz": 0.195}, "Mg": {"Vzz_1e21_V_per_m2": -0.79, "asymmetry": 0.27, "isotope": "25Mg", "quadrupole_coupling_size_MHz": 3.82, "highest_NQR_line_MHz": 1.13}, "I": {"Vzz_1e21_V_per_m2": 15.3, "asymmetry": 0.85, "isotope": "127I", "quadrupole_coupling_size_MHz": 254, "highest_NQR_line_MHz": 68.9}, "Br1": {"Vzz_1e21_V_per_m2": 7.8, "asymmetry": 0.09, "Vzz_axis": "at 24° to its shortest bond (to Mg)", "isotope": "79Br", "quadrupole_coupling_size_MHz": 58.2, "highest_NQR_line_MHz": 29.2}, "Br2": {"Vzz_1e21_V_per_m2": -13.8, "asymmetry": 0.73, "Vzz_axis": "at 83° to its shortest bond (to Mg)", "isotope": "79Br", "quadrupole_coupling_size_MHz": 103, "highest_NQR_line_MHz": 55.9}}}, "ground_state": {"method": "r²SCAN+rVV10", "program": "dft", "energy_above_hull_meV_per_atom": 44, "magnetic_order": "none"}, "notes_on_the_results": {"notes": ["By Löwdin's projections, Br1's p orbital along the axis of Vzz holds 1.83 electrons, and the two across it 1.86 each on average; Br2's p orbital along the axis of Vzz holds 1.93 electrons, and the two across it 1.84 each on average. These counts move charge from anions to cations, so they compare only between sites with like neighbours, and to about 0.03 electron. In our tests an imbalance of under 0.2 electron followed the gradient poorly.", "Where the asymmetry is near 1, Vzz's sign and axis say little."]}, "run_times": {"this_property": ["r²SCAN+rVV10 single point with electric field gradients (12 atoms, 96 k-points): 17 s on 16 vCPUs (Intel Xeon).", "r²SCAN+rVV10 single point (12 atoms, 96 k-points): 19 s on 16 vCPUs (Intel Xeon).", "Together these used 9.6 vCPU-minutes."]}}